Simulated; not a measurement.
{"formula": "Sr2Mg2Ag15", "space_group": "R-3m", "property": "relaxed structure and formation energy", "method": {"name": "r²SCAN", "program": "dft", "known_error": "On alloys and other crystals with few anions or none in our tests, it missed measured formation enthalpies by 0.05 eV per atom and volumes by 1.5% on average. Its competing phases and elements may have used any of our builds. Put on one zero, their energies agreed within 0.13 meV per atom in nine of ten, but about one magnetic run in fifty ended in another state."}, "notes": ["A learned potential took the relaxation's first steps, and DFT finished it. No distortion of lower symmetry was looked for, except any that an order of spins or orbitals brings, so the crystal may be unstable against one.", "The hull is built from a list of measured and predicted phases of these elements, in the same method. Most of those were relaxed by a learned potential and then loosely by DFT, which in a few left the potential's cell as it was.", "In our tests the cohesive energies of 22 transition metals missed by 0.4 eV per atom on average, and a compound carries its elements' errors in proportion.", "The states at the Fermi level are averaged over about 0.1 eV.", "A label such as Ag1 counts that element's sites, in the structure's order.", "The formation energy is relative to fcc Sr (ferromagnetic in r²SCAN, unlike the real metal; the moments lower that metal by about 8 meV per Sr atom), hcp Mg and fcc Ag.", "Our list of phases has no other structure of this formula, so none was compared."], "structure": {"cell": {"a": 9.651, "c": 14.337}, "sites": [["Sr", "6c", 0, 0, 0.3491], ["Mg", "6c", 0, 0, 0.1021], ["Ag", "9d", 0.5, 0, 0.5], ["Ag", "18f", 0.2966, 0, 0], ["Ag", "18h", 0.1663, 0.8337, 0.1808]], "relaxed_in": "r²SCAN", "before_relaxation": {"source": "a calculated one from the Alexandria database", "space_group": "R-3m", "cell": {"a": 9.748, "c": 14.489}, "sites": [["Sr", "6c", 0, 0, 0.3485], ["Mg", "6c", 0, 0, 0.1022], ["Ag", "9d", 0.5, 0, 0.5], ["Ag", "18f", 0.2973, 0, 0], ["Ag", "18h", 0.1663, 0.8337, 0.1803]]}}, "values": {"formation_energy_eV_per_atom": -0.132, "energy_above_hull_meV_per_atom": 35, "cohesive_energy_eV_per_atom": 2.77, "band_gap_eV": 0.0, "states_at_fermi_level_per_eV_per_atom": 0.36, "unenhanced_sommerfeld_coefficient_mJ_per_K2_per_mol_of_atoms": 0.84, "density_g_per_cm3": 7.93, "volume_Å3_per_atom": 20.29, "magnetic_order": "none", "dimensions_of_bonding": 3, "is_polar": false, "nearest_neighbours_Å": {"Ag–Ag": 2.79, "Mg–Mg": 2.93, "Sr–Ag": 3.41}, "neighbours": {"Sr": "18 Ag at 3.41 to 3.82 Å and 1 Mg at 3.54 Å", "Mg": "1 Mg at 2.93 Å, 12 Ag (3 at 2.94, 3 at 3.00 and 6 at 3.22 Å) and 1 Sr at 3.54 Å", "Ag1": "8 Ag (4 at 2.79 and 4 at 2.80 Å), 2 Mg at 2.94 Å and 2 Sr at 3.82 Å [icosahedron]", "Ag2": "8 Ag at 2.80 to 2.98 Å, 2 Mg at 3.22 Å and 2 Sr at 3.42 Å", "Ag3": "8 Ag at 2.79 to 2.98 Å, 1 Mg at 3.00 Å and 3 Sr (1 at 3.41, 1 at 3.66 and 1 at 3.68 Å) [distorted icosahedron]"}, "lowest_mixture_of_other_formulas": [{"formula": "SrAg5", "space_group": "P6/mmm", "share_of_atoms": 0.632, "formation_energy_eV_per_atom": -0.181, "structure_is_from": "the Materials Project"}, {"formula": "MgAg3", "space_group": "Cmcm", "share_of_atoms": 0.316, "formation_energy_eV_per_atom": -0.13, "structure_is_by_analogy": true}, {"formula": "MgAg", "space_group": "Pm-3m", "share_of_atoms": 0.053, "formation_energy_eV_per_atom": -0.211, "structure_is_from": "the Materials Project"}], "energy_above_that_mixture_meV_per_atom": 35}, "notes_on_the_results": {"notes": ["No lower state came from starting with parallel spins."]}, "run_times": {"relaxation_and_ground_state": ["The learned potential PET-MAD, first guess at the structure, which DFT may not use (19 atoms): 8 s on 4 vCPUs (AMD EPYC).", "r²SCAN single point, 2 runs (19 atoms): 20 s (108 k-points, light settings) and 25 s (3×3×3 k-mesh, spin-polarised) on 4 vCPUs (Intel Xeon).", "r²SCAN single point, 3 runs (19 atoms): from 13 s (108 k-points, spin-polarised, light settings) to 25 s (256 k-points) on 16 vCPUs (Intel Xeon), summing to 52 s.", "r²SCAN relaxation, 2 runs (19 atoms): 24 s (108 k-points, 4 steps) and 27 s (256 k-points, 5 steps) on 16 vCPUs (Intel Xeon).", "r²SCAN single point with band energies (19 atoms, 112 k-points, bands at 101 k-points): 49 s on 16 vCPUs (Intel Xeon).", "Together these used 44 vCPU-minutes."]}}